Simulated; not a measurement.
{"step": "Ru(Me-amd)2(CO)2* + H* → Ru(Me-amd)(CO)2* + HMe-amd*", "abbreviations": {"HMe-amd": "N,N'-dimethylacetamidine, C4H10N2", "Me-amd": "N,N'-dimethylacetamidinate, C4H9N2"}, "face": "Ru(0001)", "about": "Part of a network of reactions for the thermal atomic layer deposition of Ru on itself. The slab was cut from the crystal at rev-vdW-DF2's lattice (a = 2.711, c = 4.276 Å), and is 6.4 Å thick, with its lowest 50% of atoms held. In rev-vdW-DF2's tests of this slab with Cl, CO and an adatom, a finer k-mesh than the energies' moved an energy of adsorption by up to 0.01 eV (0.5%), a wider cell (where the site was the same) by 0.01 eV (0.6%), and more held layers by 0.07 eV (3.3%), where the percentages are of those energies' mean size.", "method": "Plane-wave PAW DFT in our DFT code. rev-vdW-DF2 made the structures and vibrations, from starts that learned potentials proposed, and r²SCAN+rVV10, optB88-vdW and RPBE are single points on those structures. optB88-vdW is close kin to rev-vdW-DF2, so their agreement shows little, and RPBE has no dispersion, so it binds large fragments too weakly. A star marks what is adsorbed. Each fragment is alone in its cell on a clean face, where a film that grows is crowded and rough. Energies are electronic, with no zero-point energy unless they say so. The slab is Ru100, with its lowest 50 atoms held, in a cell of 1.59 nm² by 27.5 Å, with a dipole correction. Its k-mesh is 2×2 shifted for structures and 3×3 shifted for energies, which are extrapolated from a Gaussian smearing of 0.2 eV. Each energy had a search for lower electronic states. rev-vdW-DF2's also tested for a magnet, and the other methods have spin only where it found one. Wavenumbers are with the slab held still, so by the reduced mass the stretch of a bond to one of its atoms is too low, by up to about half where that atom is much the lighter. Reactants and products are each at their lowest found, and apart, from runs that aren't among those timed here. For a metal complex that any cycle doses, a whole silane, H2, O2, O3 and N2O, that is only among the forms in which it lands from the gas. Atoms count as bonded within 1.22 times the sum of their covalent radii plus 0.1 Å, and hollows of different stacking aren't told apart.", "search": "The learned potential PET-MAD began 64 scans, and refined the lowest, which it also tried at 24 other places. Another learned potential climbed from 32 copies of the lowest tops. A second search began from a low pose of Ru(Me-amd)2(CO)2* that DFT had relaxed. DFT tried 2 of the lowest paths, and a lower one may exist. Moves between sites and conformers are taken to be faster than the step. One calculator jumped between all these structures, which is the likely cause of any warning on its trajectory's energy.", "known_errors": ["Against 15 barriers of small molecules on Ru, Rh, Ir and NiAl, derived from measurements (three are those of functionals that match molecular beams, one of them RPBE), the mean absolute error was 0.41 eV (46% of the mean size) in rev-vdW-DF2, 0.50 (55%) in r²SCAN+rVV10, 0.35 (39%) in optB88-vdW and 0.16 (18%) in RPBE. On average rev-vdW-DF2 put the 7 from the gas 0.56 eV (77%) too low, the 5 splittings on the surface 0.29 eV (31%) too low and the 3 recombinations 0.28 eV (22%) too high. In rev-vdW-DF2, 29 differences between them of over 0.2 eV (0.87 on average) were 58% off, and 86% had the right sign. So rev-vdW-DF2 missed our pass mark (0.2 eV and 25%, with differences under 50% off and 85% right in sign). RPBE met it. Trends between faces are barely tested. No measured case had a halogen, a precursor or a large ligand, or was on Mo or a silicide.", "In all 26 whole reactions that were checked against tabulated enthalpies (of metal halides, carbonyls and RuO₄), all four methods put the way from the gaseous precursor to the film too far uphill, by a mean 1.6 to 1.9 eV a molecule (47% to 57% of the mean size). Their spread doesn't show this error, and how it's shared among the steps is unknown.", "A random 162 steps were searched again on PET-MAD alone, about three times as hard and from another seed. In rev-vdW-DF2 its top was over 0.1 eV lower (about 14% of a typical barrier) in 24, and that much higher in 11. Only 10 of the lower ones were converged saddles that lead to the products, and those were at most 0.5 eV lower.", "As a test of the program alone, VASP made r²SCAN+rVV10 single points on the same structures for 1099 steps of smaller fragments without spin. Its barriers differed from our DFT code's by a mean 0.004 eV (0.6% of their mean size), and by at most 0.03."], "outcome": "The top is a saddle that was converged on DFT's forces, with a negative curvature along its mode. DFT relaxations from its two sides gave the structures before and after it. Those could stop at 0.05 eV/Å, so either may be a shelf and no true minimum. It's the highest point of a path of several stages, not all of which DFT followed.", "reaction_energy_eV": {"rev-vdW-DF2": -0.32, "r²SCAN+rVV10": -0.21, "optB88-vdW": -0.23, "RPBE": -0.35, "range": "0.14 eV, 50% of their mean size (0.11 eV without RPBE)", "signs": "agree"}, "in_rev-vdW-DF2": {"apart": {"Ru(Me-amd)2(CO)2*": "Ru to 2 Ru; N to 1 Ru (×3); H to 1 Ru; N to 2 Ru; C to 1 Ru", "H*": "H to 3 Ru", "Ru(Me-amd)(CO)2*": "Ru to 3 Ru; N to 1 Ru (×2); C to 1 Ru; C to 3 Ru", "HMe-amd*": "N to 2 Ru; C to 1 Ru; N to 1 Ru"}, "along_the_path": {"before": {"eV_against_the_top_on_the_structures_mesh": -0.38, "parting_Ru1–N21_Å": 2.12, "forming_N21–H36_Å": 2.36, "bonded": "Ru to 3 Ru; N to 1 Ru; C to 3 Ru (×2); O to 1 Ru (×2); H to 3 Ru"}, "top": {"eV_against_the_top_on_the_structures_mesh": 0.0, "parting_Ru1–N21_Å": 2.22, "forming_N21–H36_Å": 1.54, "bonded": "Ru to 3 Ru; N to 1 Ru; H to 1 Ru; C to 3 Ru (×2); O to 1 Ru (×2); H to 2 Ru"}, "after": {"eV_against_the_top_on_the_structures_mesh": -0.55, "parting_Ru1–N21_Å": 2.33, "forming_N21–H36_Å": 1.05, "bonded": "Ru to 3 Ru; N to 1 Ru; C to 3 Ru (×2); O to 1 Ru (×2)"}}, "at_the_top": {"bonds_to_the_slab_Å": {"Ru1–Ru(s)": [2.61, 2.62, 2.77], "N27–Ru(s)": [2.15], "H30–Ru(s)": [2.0], "C32–Ru(s)": [2.13, 2.18, 2.38], "O33–Ru(s)": [2.21], "C34–Ru(s)": [2.16, 2.17, 2.24], "O35–Ru(s)": [2.19], "H36–Ru(s)": [1.97, 1.97]}, "own_bonds_Å": {"Ru1–N6": 2.12, "C2–N6": 1.45, "N6–C7": 1.33, "C7–C8": 1.5, "Ru1–N12": 2.13, "C7–N12": 1.34, "N12–C13": 1.45, "Ru1–N21": 2.22, "C17–N21": 1.46, "N21–C22": 1.36, "C22–C23": 1.51, "C22–N27": 1.32, "N27–C28": 1.45, "Ru1–C32": 2.0, "C32–O33": 1.25, "Ru1–C34": 2.01, "C34–O35": 1.25}, "bader_charge_e": -1.01, "bader_charges_e": {"Ru1": 0.89, "C2": 0.36, "N6": -1.09, "C7": 1.02, "C8": 0.01, "N12": -1.1, "C13": 0.35, "C17": 0.33, "N21": -1.05, "C22": 1.01, "C23": 0.02, "N27": -1.1, "C28": 0.3, "C32": 0.4, "O33": -1.07, "C34": 0.36, "O35": -1.06}, "work_function_eV": {"clean": 5.29, "with_it": 3.79}, "d_band_centre_of_the_bonded_atoms_when_clean_eV": -1.46, "largest_move_of_a_slab_atom_Å": 0.22, "wavenumbers_cm-1": "965i 42 51 56 74 76 92 100 102 113 117 127 129 138 149 163 167 178 193 208 218 226 241 251 264 278 283 288 298 332 343 350 366 376 387 396 409 442 465 518 524 549 554 559 566 604 638 750 784 796 926 950 998 1004 1019 1033 1045 1063 1084 1088 1094 1109 1129 1135 1141 1183 1298 1340 1340 1346 1367 1384 1390 1392 1401 1409 1415 1419 1423 1426 1431 1433 1437 1445 1450 1452 1481 1491 1492 1506 2471 2871 2893 2919 2928 2933 2944 2946 2959 2984 2987 2992 3001 3005 3015 3021 3049 3072", "structure_Å": "Ru1 0.00 0.00 2.20; C2 -1.71 1.46 4.56; H3 -1.90 1.38 5.64; H4 -2.68 1.37 4.03; H5 -1.30 2.45 4.34; N6 -0.78 0.45 4.11; C7 -0.83 -0.84 4.48; C8 -1.66 -1.39 5.60; H9 -2.65 -1.68 5.20; H10 -1.83 -0.64 6.38; H11 -1.20 -2.28 6.03; N12 -0.11 -1.57 3.64; C13 -0.25 -3.01 3.55; H14 -1.25 -3.31 3.17; H15 -0.09 -3.50 4.53; H16 0.49 -3.41 2.84; C17 2.29 1.52 3.71; H18 1.99 2.39 3.12; H19 3.35 1.64 3.99; H20 1.66 1.50 4.62; N21 2.08 0.32 2.89; C22 2.72 -0.84 3.20; C23 3.26 -1.05 4.59; H24 2.81 -1.96 5.03; H25 3.02 -0.21 5.24; H26 4.35 -1.19 4.58; N27 2.85 -1.75 2.25; C28 3.39 -3.05 2.59; H29 3.90 -3.08 3.57; H30 4.24 -3.34 1.89; H31 2.61 -3.83 2.57; C32 -1.83 -0.59 1.64; O33 -2.78 -1.16 2.22; C34 -0.26 1.90 1.59; O35 -0.26 3.00 2.18; H36 2.44 0.63 1.42; Ru(s) -0.30 -1.43 0.02; Ru(s) -1.67 0.99 0.22; Ru(s) 1.09 1.00 0.04; Ru(s) 2.42 -1.41 0.16; Ru(s) 3.78 -3.74 -0.01; Ru(s) -3.05 -1.41 0.04; Ru(s) -0.29 3.39 0.02; Ru(s) 3.77 0.99 0.02"}}, "notes": ["Whatever has over nine atoms other than H is in a wider cell than the rest. Each energy is taken against its own cell's clean slab."], "notes_on_the_results": {"doubts": ["Ru(Me-amd)(CO)2* has a ligand that touches its Ru only by another atom than the usual C, which is 2.67 Å away."]}, "run_times": ["a search for a fragment's poses with the learned potential PET-MAD (135 atoms): 962 s on 16 vCPUs (AMD EPYC).", "a search for a step's saddles with the learned potential PET-MAD, 2 runs (136 atoms): 2,991 to 5,890 s each on 16 vCPUs (AMD EPYC).", "rev-vdW-DF2 search for a saddle and its ends in our DFT code, with the learned potential PET-MAD choosing the steps, 2 runs (136 atoms): 1,912 to 9,009 s each on 16 vCPUs (AMD EPYC).", "rev-vdW-DF2 relaxation of a slab in our DFT code (100 atoms): 82 s on 16 vCPUs (AMD EPYC).", "rev-vdW-DF2 single point on a slab in our DFT code, with a search for lower electronic states, 3 runs (100 to 136 atoms): 43 to 1,062 s each on 16 vCPUs (AMD EPYC).", "r²SCAN+rVV10 single point on a slab in our DFT code, with a search for lower electronic states, 2 runs (100 to 136 atoms): 330 to 413 s each on 16 vCPUs (AMD EPYC).", "optB88-vdW single point on a slab in our DFT code, with a search for lower electronic states, 2 runs (100 to 136 atoms): 94 to 142 s each on 16 vCPUs (AMD EPYC).", "RPBE single point on a slab in our DFT code, with a search for lower electronic states, 2 runs (100 to 136 atoms): 73 to 106 s each on 16 vCPUs (AMD EPYC).", "searches for saddles and their ends with a learned potential, and not DFT (136 atoms): 32 s on one shared H100.", "rev-vdW-DF2 force constants of an adsorbate by finite differences in our DFT code, 6 runs (136 atoms): 1,333 to 1,848 s each on 16 vCPUs (AMD EPYC)."]}